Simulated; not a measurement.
{"formula": "C20H5F5", "space_group": "P-1", "property": "electric field gradients and quadrupole couplings", "method": {"name": "r²SCAN+rVV10", "program": "dft", "known_error": "In our tests on 74 crystals, 83 quadrupole couplings of various elements lay typically 10% from the measured ones, and within 25% four times in five, though small ones can be far off."}, "notes": ["The gradients are for atoms at rest. Vzz is the tensor's principal value of largest size. A coupling is the size of eQVzz/h, for the isotope's tabulated quadrupole moment Q (Stone, IAEA, INDC(NDS)-0833, 2021). A site's number counts its element's sites in the structure's order.", "Our tests had no ²H. Where water or a CH₃, NH₃ or NH₄ group turns, a measured coupling is an average, and can be far smaller.", "The remaining notes are on the crystal's structure and ground state.", "In a crystal of molecules, the gap in r²SCAN+rVV10 was typically 35 to 45% narrower than by G₀W₀ in our tests."], "caution": "Some of these results are doubtful; see the notes after them.", "structure": {"cell": {"a": 7.294, "b": 7.71, "c": 13.869, "alpha": 89.27, "beta": 96.71, "gamma": 112.35}, "sites": [["C", "2i", 0.0713, 0.0162, 0.2204], ["C", "2i", 0.0906, 0.1588, 0.2855], ["C", "2i", 0.1267, 0.0581, 0.1275], ["C", "2i", 0.1668, 0.3467, 0.258], ["C", "2i", 0.1829, 0.4916, 0.3229], ["C", "2i", 0.195, 0.6202, 0.3774], ["C", "2i", 0.2032, 0.2442, 0.0998], ["C", "2i", 0.2114, 0.7654, 0.4335], ["C", "2i", 0.2241, 0.3882, 0.1642], ["C", "2i", 0.2294, 0.9042, 0.4825], ["C", "2i", 0.2527, 0.0555, 0.5347], ["C", "2i", 0.2415, 0.5868, 0.8454], ["C", "2i", 0.26, 0.733, 0.9073], ["C", "2i", 0.2719, 0.1946, 0.5839], ["C", "2i", 0.2891, 0.34, 0.6402], ["C", "2i", 0.3015, 0.4696, 0.6939], ["C", "2i", 0.3173, 0.6179, 0.7556], ["C", "2i", 0.3535, 0.9166, 0.8798], ["C", "2i", 0.4137, 0.8054, 0.731], ["C", "2i", 0.4322, 0.9531, 0.792], ["H", "2i", 0.0137, 0.872, 0.2426], ["H", "2i", 0.0487, 0.1275, 0.3579], ["H", "2i", 0.1111, 0.946, 0.0769], ["H", "2i", 0.2457, 0.2767, 0.0274], ["H", "2i", 0.2832, 0.5332, 0.1434], ["F", "2i", 0.1478, 0.4116, 0.8725], ["F", "2i", 0.1885, 0.6991, 0.9927], ["F", "2i", 0.3703, 0.0587, 0.9383], ["F", "2i", 0.4921, 0.8422, 0.6481], ["F", "2i", 0.5281, 0.1296, 0.7686]], "relaxed_in": "r²SCAN+rVV10", "starting_structure": "a measured one from the Crystallography Open Database"}, "values": {"sites": {"C1": {"Vzz_1e21_V_per_m2": 3.17, "asymmetry": 0.02}, "C2": {"Vzz_1e21_V_per_m2": 3.06, "asymmetry": 0.25}, "C3": {"Vzz_1e21_V_per_m2": 3.2, "asymmetry": 0.08}, "C4": {"Vzz_1e21_V_per_m2": -1.93, "asymmetry": 0.99}, "C5": {"Vzz_1e21_V_per_m2": -2.57, "asymmetry": 0.05}, "C6": {"Vzz_1e21_V_per_m2": -1.44, "asymmetry": 0.08}, "C7": {"Vzz_1e21_V_per_m2": 2.98, "asymmetry": 0.1}, "C8": {"Vzz_1e21_V_per_m2": -1.79, "asymmetry": 0.13}, "C9": {"Vzz_1e21_V_per_m2": 2.84, "asymmetry": 0.26}, "C10": {"Vzz_1e21_V_per_m2": -1.47, "asymmetry": 0.05}, "C11": {"Vzz_1e21_V_per_m2": -1.7, "asymmetry": 0.2}, "C12": {"Vzz_1e21_V_per_m2": 4.04, "asymmetry": 0.58}, "C13": {"Vzz_1e21_V_per_m2": 4.24, "asymmetry": 0.38}, "C14": {"Vzz_1e21_V_per_m2": -1.53, "asymmetry": 0.08}, "C15": {"Vzz_1e21_V_per_m2": -1.65, "asymmetry": 0.3}, "C16": {"Vzz_1e21_V_per_m2": -1.72, "asymmetry": 0.21}, "C17": {"Vzz_1e21_V_per_m2": -0.66, "asymmetry": 0.19}, "C18": {"Vzz_1e21_V_per_m2": 4.15, "asymmetry": 0.53}, "C19": {"Vzz_1e21_V_per_m2": 3.65, "asymmetry": 0.71}, "C20": {"Vzz_1e21_V_per_m2": 4.07, "asymmetry": 0.43}, "H1": {"Vzz_1e21_V_per_m2": 2.86, "asymmetry": 0.06, "Vzz_axis": "towards a neighbouring C", "isotope": "2H", "quadrupole_coupling_size_MHz": 0.198, "highest_NQR_line_MHz": 0.151}, "H2": {"Vzz_1e21_V_per_m2": 2.87, "asymmetry": 0.06, "Vzz_axis": "towards a neighbouring C", "isotope": "2H", "quadrupole_coupling_size_MHz": 0.198, "highest_NQR_line_MHz": 0.152}, "H3": {"Vzz_1e21_V_per_m2": 2.87, "asymmetry": 0.05, "Vzz_axis": "towards a neighbouring C", "isotope": "2H", "quadrupole_coupling_size_MHz": 0.198, "highest_NQR_line_MHz": 0.151}, "H4": {"Vzz_1e21_V_per_m2": 2.89, "asymmetry": 0.06, "Vzz_axis": "towards a neighbouring C", "isotope": "2H", "quadrupole_coupling_size_MHz": 0.2, "highest_NQR_line_MHz": 0.153}, "H5": {"Vzz_1e21_V_per_m2": 2.87, "asymmetry": 0.07, "Vzz_axis": "towards a neighbouring C", "isotope": "2H", "quadrupole_coupling_size_MHz": 0.198, "highest_NQR_line_MHz": 0.152}, "F1": {"Vzz_1e21_V_per_m2": 28.5, "asymmetry": 0.17}, "F2": {"Vzz_1e21_V_per_m2": 29.2, "asymmetry": 0.11}, "F3": {"Vzz_1e21_V_per_m2": 28.8, "asymmetry": 0.15}, "F4": {"Vzz_1e21_V_per_m2": 28.8, "asymmetry": 0.17}, "F5": {"Vzz_1e21_V_per_m2": 29.2, "asymmetry": 0.13}}}, "ground_state": {"method": "r²SCAN+rVV10", "program": "dft", "energy_above_hull_meV_per_atom": 555, "magnetic_order": "none"}, "notes_on_the_results": {"notes": ["Where the asymmetry is near 1, Vzz's sign and axis say little.", "The remaining notes are on the crystal's structure and ground state.", "Its volume ends 7% smaller than in the measured structure from which it began. The calculation leaves out thermal and zero-point expansion."]}, "run_times": {"this_property": ["r²SCAN+rVV10 single point with electric field gradients (60 atoms, 60 k-points): 20 s on 16 vCPUs (AMD EPYC)."]}}